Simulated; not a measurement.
{"formula": "TiPd3Pt4", "space_group": "I4/mmm", "property": "orbital make-up of the electronic states", "method": {"name": "r²SCAN, with Löwdin's projections of the states", "program": "our DFT code", "known_error": "In our tests on 61 crystals, our DFT code and VASP agreed within 0.05 eV on a centre and 1 point on a share nine times in ten, but another choice of orbitals often changes a share by 10 to 60% of itself, and typically moves a centre by 0.1 eV, or by 0.3 for an early metal's d and 0.7 for a metal's p."}, "notes": ["Our DFT code projects the states on free atoms' orbitals, made orthogonal by Löwdin's method, and our own script averages over energy, so counts and shares are approximate.", "A shell's centre is the mean energy of the middle 80% of its filled states, over all its element's atoms, and its marks are the means around their 10% and 90% points. Its count includes its share of the bonds, so a formally empty shell has one too.", "Energies are from the Fermi level, and states are counted down to −12 eV, or −17 for Ti 3d. A shell may have gaps between its marks, so its centre is a mean and needn't be a level. Weight in a distant band can pull a mark far out, and the centre too.", "Densities of states are of both spins, and are converged to about 5%, except beside narrow peaks and in dips. Those at the Fermi level are averaged over about 0.1 eV, so beside a steep edge they take in its tail.", "The rest of the states lies in shells that aren't named, such as most elements' outer s, or in no orbital, as between the atoms. Most metals' empty p shells aren't projected on, so their neighbours' counts and shares take in part of that weight.", "These states are calculated without spin–orbit coupling, which would split Pt 5d."], "structure": {"cell": {"a": 3.913, "c": 15.703}, "sites": [["Ti", "2a", 0, 0, 0], ["Pd", "2b", 0, 0, 0.5], ["Pd", "4e", 0, 0, 0.2523], ["Pt", "8g", 0, 0.5, 0.1206]], "relaxed_in": "r²SCAN", "starting_structure": "a calculated one from the Alexandria database"}, "values": {"filled_shells": {"Ti 3d": {"electrons_per_atom": 2.7, "centre_eV": -3.01, "lower_mark_eV": -5.7, "upper_mark_eV": -0.9}, "Pd 4d": {"electrons_per_atom": 9.3, "centre_eV": -2.92, "lower_mark_eV": -5.4, "upper_mark_eV": -0.7}, "Pt 5d": {"electrons_per_atom": 9.0, "centre_eV": -3.37, "lower_mark_eV": -5.6, "upper_mark_eV": -0.9}}, "states_at_the_fermi_level_per_eV_per_atom": 0.98, "mean_states_per_eV_per_atom_in_ranges_from_the_fermi_level": {"−1.5 to 0 eV": 1.19, "−0.3 to 0 eV": 1.13, "0 to 0.3 eV": 0.61, "0 to 1.5 eV": 0.67}, "shares_at_the_fermi_level_percent": {"Pt 5d": 48, "Pd 4d": 42, "Ti 3d": 4, "the rest": 7}, "states_at_the_fermi_level_per_eV_per_atom_of_its_element": {"Ti 3d": 0.28, "Pd 4d": 1.08, "Pt 5d": 0.94}}, "ground_state": {"method": "r²SCAN", "program": "our DFT code", "energy_above_hull_meV_per_atom": 5, "magnetic_order": "none"}, "notes_on_the_results": {"notes": ["Within 1.5 eV of the Fermi level the density of states, per eV and atom and averaged over about 0.1 eV, is highest (1.50) at −1.25 eV. Within 1.5 eV of the Fermi level it is lowest (0.47) at +0.50 eV."]}, "run_times": {"this_property": ["Our DFT code, r²SCAN single point with density of states (8 atoms, 9×9×9 k-mesh, 17×17×17 k-mesh for the density of states): 26 s on 16 vCPUs (AMD EPYC)."]}}